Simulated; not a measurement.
{"material": "TaPt₃ on 4H-SiC(0001)", "family": "contacts to silicon carbide", "design": {"semiconductor": "4H-SiC", "face": "(0001)", "contact": "TaPt3"}, "name": "TaPt₃ on 4H-SiC(0001)", "semiconductor": "4H-SiC", "semiconductor_face": "(0001)", "contact": "TaPt3", "contact_structure": "relaxed from COD 1523695", "contact_space_group": "P2_1/m", "spin": "none, so any magnetic order is left out", "terminating_element": null, "segregated_element": null, "method": "Periodic cells of alternating semiconductor and contact, each with two interfaces and its own orientation of the contact, which takes the strain. The learned potential PET-MAD chose each cell's endings and arrangement. Our DFT code then relaxed all but the semiconductor's middle in r²SCAN (PAW, 480 eV). A barrier joins r²SCAN's Fermi level to the bulk's HSE06 band edges through the electrostatic potential in that middle, with spin–orbit coupling in the valence edge. It is the named face's, and the interface energy is the mean of that face's and the opposite one's. The interface energy is against the bulk semiconductor and the strained contact, whose strain energy is the learned potential's, at the chemical potentials given, and against the pure element for any added atoms. A relaxation has settled once its forces are under 0.12 eV/Å and the next step promises under 0.03 eV, or once they are under 0.35 eV/Å and two steps have gained under 0.03 eV.", "check_against_measurements": {"summary": "This method failed its comparison with measurements on such contacts. Against 8 published barriers of cleanly laid or reacted contacts on bare 6H-SiC, it was 0.39 eV off (root mean square), and 0.18 eV too high on average. Seven more, on oxygen-covered 3C-SiC, were 0.71 eV too low. Over all 15, the difference between two contacts was 0.51 eV off, which is worse than the 0.41 eV of predicting none, and had the right sign in only 12 of 23 pairs that differ by 0.2 eV or more. Most compounds, and interface energies, are unchecked. The calculated gaps are 0.11 to 0.14 eV under the measured ones in Hara's thesis (Kyoto University). So these values are this method's, and aren't known to be a real contact's.", "properties": {}}, "notes": ["with one cell, the barrier is that of the arrangement found, and another search could give a different one", "on this polar face the barrier is rough, as the potential's slope in the semiconductor's middle is followed in a straight line to the face", "every interface is clean and at 0 K; the search lets the outer 3 to 4 Å of each crystal mix, which for a reactive metal can take up most or all of the contact, as that may be only 11 Å thick", "the search is short and can miss the lowest arrangement, and the barriers have no image lowering or band bending", "the k-mesh is shifted to leave out the zone's centre, so states at a band's very edge aren't sampled; a negative barrier means that the Fermi level lies in the band, and its size is rough", "VASP supplied the band edges' small steps from the k-mesh to the true extrema, and the spin–orbit shift", "the search could add or remove outer atoms, so the element that meets the contact needn't be the one that usually ends this face"], "electron_barrier_eV": 1.56, "hole_barrier_eV": 1.57, "hse06_band_gap_eV": 3.14, "interface_energy_J_per_m2": 1.28, "values_are": "means over the cells", "cells_without_a_result": 0, "barrier_standard_error_eV": 0.27, "barrier_standard_error_is": "from the 0.27 eV by which such a contact's cells usually scatter", "chemical_potentials_against_the_elements_eV": {"Si": -0.36, "C": -0.36, "Ta": -1.54, "Pt": -0.51}, "cells": [{"contact_face": "(100)", "contact_strains_percent": [-1.0, -4.2], "area_angstrom2": 49.2, "formula": "C48Pt35Si55Ta10", "electron_barrier_eV": 1.56, "hole_barrier_eV": 1.57, "interface_energy_J_per_m2": 1.28, "rough_electron_barrier_at_the_opposite_face_eV": 1.17, "k_mesh": [6, 4, 1], "largest_force_eV_per_angstrom": 0.107, "relaxation_settled": true, "thickest_mixed_layer_angstrom": 0.4, "contact_atoms": 45, "contact_atoms_over_3.6_angstrom_from_the_semiconductors": 29, "structure_from_the_learned_potential": {"lattice_angstrom": [[0.0, 5.327, 0.0], [-9.227, 0.0, 0.0], [-0.513, -0.19, 36.634]], "species": ["Pt", "Pt", "Ta", "Pt", "Pt", "Pt", "Ta", "Pt", "Pt", "Pt", "Pt", "Pt", "Si", "Si", "Si", "Si", "Si", "Si", "C", "C", "C", "C", "C", "C", "Si", "Si", "Si", "Si", "Si", "Si", "C", "C", "C", "C", "C", "C", "Si", "Si", "Si", "Si", "Si", "Si", "C", "C", "C", "C", "C", "C", "Si", "Si", "Si", "Si", "Si", "Si", "C", "C", "C", "C", "C", "C", "Si", "Si", "Si", "Si", "Si", "Si", "C", "C", "C", "C", "C", "C", "Si", "Si", "Si", "Si", "Si", "Si", "C", "C", "C", "C", "C", "C", "Si", "Si", "Si", "Si", "Si", "Si", "C", "C", "C", "C", "C", "C", "Si", "Si", "Si", "Si", "Si", "Si", "C", "C", "C", "C", "C", "C", "Si", "Si", "Si", "Si", "Si", "Si", "Pt", "Si", "Pt", "Pt", "Pt", "Pt", "Ta", "Pt", "Pt", "Pt", "Pt", "Ta", "Pt", "Pt", "Ta", "Pt", "Pt", "Ta", "Pt", "Pt", "Ta", "Pt", "Pt", "Pt", "Pt", "Pt", "Pt", "Ta", "Pt", "Pt", "Ta", "Pt", "Pt", "Ta"], "cartesian_positions_angstrom": [[-5.067, 4.029, -13.989], [-5.114, 1.368, -13.752], [-2.688, 2.727, -13.76], [-2.627, 0.057, -13.752], [-0.23, 1.409, -13.339], [-0.174, 4.028, -13.174], [-6.551, 5.088, -11.959], [-4.66, 3.054, -11.392], [-7.359, 2.418, -11.364], [-1.794, 2.485, -11.197], [-2.846, 5.168, -11.11], [-9.154, 0.319, -10.992], [-5.854, 1.552, -9.807], [-4.749, 4.742, -9.781], [-3.379, 1.66, -9.751], [-7.851, 4.226, -9.729], [-1.269, 4.256, -9.692], [-9.168, 2.161, -9.657], [-6.147, 1.762, -7.919], [-4.631, 4.447, -7.906], [-3.095, 1.774, -7.888], [-7.682, 4.43, -7.855], [-1.522, 4.43, -7.847], [-9.217, 1.797, -7.819], [-3.083, 3.554, -7.273], [-1.539, 0.894, -7.262], [-6.148, 3.538, -7.266], [-7.68, 0.885, -7.258], [-4.622, 0.884, -7.223], [-9.216, 3.559, -7.173], [-9.225, 3.559, -5.311], [-1.541, 0.892, -5.363], [-6.148, 3.542, -5.368], [-7.684, 0.885, -5.361], [-3.08, 3.553, -5.372], [-4.615, 0.883, -5.345], [-7.679, 4.44, -4.715], [-9.226, 1.772, -4.718], [-4.615, 4.433, -4.722], [-6.152, 1.773, -4.719], [-1.545, 4.444, -4.718], [-3.076, 1.778, -4.723], [-7.69, 4.44, -2.836], [-9.227, 1.776, -2.836], [-4.614, 4.44, -2.836], [-6.152, 1.776, -2.836], [-1.538, 4.44, -2.836], [-3.076, 1.776, -2.836], [-6.152, 5.327, -2.205], [-7.69, 2.664, -2.205], [-3.076, 5.327, -2.205], [-4.614, 2.664, -2.205], [0.0, 0.0, -2.205], [-1.538, 2.664, -2.205], [-6.152, 5.327, -0.312], [-7.69, 2.664, -0.312], [-3.076, 5.327, -0.312], [-4.614, 2.664, -0.312], [0.0, 0.0, -0.312], [-1.538, 2.664, -0.312], [-7.69, 4.44, 0.312], [-9.227, 1.776, 0.312], [-4.614, 4.44, 0.312], [-6.152, 1.776, 0.312], [-1.538, 4.44, 0.312], [-3.076, 1.776, 0.312], [-7.69, 4.44, 2.199], [-9.227, 1.776, 2.199], [-4.614, 4.44, 2.199], [-6.152, 1.776, 2.199], [-1.538, 4.44, 2.199], [-3.076, 1.776, 2.199], [-9.227, 3.552, 2.83], [-1.538, 0.888, 2.83], [-6.152, 3.552, 2.83], [-7.69, 0.888, 2.83], [-3.076, 3.552, 2.83], [-4.614, 0.888, 2.83], [-9.229, 3.558, 4.719], [-1.544, 0.891, 4.728], [-6.146, 3.55, 4.724], [-7.685, 0.896, 4.724], [-3.076, 3.548, 4.73], [-4.613, 0.882, 4.734], [-7.685, 4.443, 5.331], [-9.23, 1.782, 5.336], [-4.61, 4.43, 5.363], [-6.143, 1.779, 5.357], [-1.541, 4.441, 5.348], [-3.085, 1.776, 5.363], [-7.681, 4.444, 7.207], [-9.232, 1.787, 7.218], [-1.541, 4.442, 7.241], [-6.14, 1.783, 7.254], [-3.092, 1.778, 7.267], [-4.608, 4.425, 7.266], [-9.211, 5.336, 7.819], [-7.69, 2.673, 7.841], [-1.546, 2.658, 7.866], [-6.149, 5.327, 7.857], [-3.081, 5.331, 7.888], [-4.617, 2.662, 7.952], [-7.695, 2.679, 9.72], [-6.141, 5.33, 9.726], [-1.555, 2.657, 9.763], [-9.178, 0.02, 9.701], [-3.075, 0.004, 9.79], [-4.624, 2.657, 9.954], [-1.509, 4.449, 10.291], [-9.214, 1.788, 10.363], [-7.649, 4.442, 10.398], [-6.229, 1.733, 10.454], [-4.63, 4.498, 10.487], [-3.033, 1.75, 10.549], [-0.523, 4.936, 12.302], [-0.267, 2.523, 12.706], [-7.162, 1.299, 12.641], [-7.223, 3.937, 12.716], [-4.78, 5.187, 12.76], [-2.549, 1.473, 12.874], [-4.883, 2.625, 13.29], [-2.562, 4.094, 13.709], [-9.249, 1.173, 14.706], [-9.236, 3.844, 14.855], [-6.876, 2.548, 15.17], [-6.859, 5.219, 15.236], [-4.474, 1.183, 15.504], [-4.492, 3.877, 15.616], [-2.095, 5.216, 16.088], [-2.099, 2.499, 16.038], [-8.812, 5.227, 17.164], [-8.824, 2.543, 17.252], [-6.406, 3.884, 17.653], [-6.402, 1.222, 17.641], [-4.026, 2.542, 18.034], [-4.018, 5.222, 18.057], [-1.656, 1.214, 18.526], [-1.658, 3.886, 18.483], [-8.362, 1.211, 19.687], [-8.362, 3.86, 19.666], [-6.015, 2.53, 20.144], [-6.0, 5.212, 20.145], [-3.655, 1.215, 20.518], [-3.647, 3.868, 20.477], [-1.234, 5.202, 20.973], [-1.211, 2.564, 21.004], [-7.914, 5.184, 22.105], [-7.924, 2.519, 22.136]]}, "structure_relaxed_in_r2scan": {"lattice_angstrom": [[0.0, 5.327, 0.0], [-9.227, 0.0, 0.0], [-0.495, -0.19, 36.647]], "species": ["Pt", "Pt", "Ta", "Pt", "Pt", "Pt", "Ta", "Pt", "Pt", "Pt", "Pt", "Pt", "Si", "Si", "Si", "Si", "Si", "Si", "C", "C", "C", "C", "C", "C", "Si", "Si", "Si", "Si", "Si", "Si", "C", "C", "C", "C", "C", "C", "Si", "Si", "Si", "Si", "Si", "Si", "C", "C", "C", "C", "C", "C", "Si", "Si", "Si", "Si", "Si", "Si", "C", "C", "C", "C", "C", "C", "Si", "Si", "Si", "Si", "Si", "Si", "C", "C", "C", "C", "C", "C", "Si", "Si", "Si", "Si", "Si", "Si", "C", "C", "C", "C", "C", "C", "Si", "Si", "Si", "Si", "Si", "Si", "C", "C", "C", "C", "C", "C", "Si", "Si", "Si", "Si", "Si", "Si", "C", "C", "C", "C", "C", "C", "Si", "Si", "Si", "Si", "Si", "Si", "Pt", "Si", "Pt", "Pt", "Pt", "Pt", "Ta", "Pt", "Pt", "Pt", "Pt", "Ta", "Pt", "Pt", "Ta", "Pt", "Pt", "Ta", "Pt", "Pt", "Ta", "Pt", "Pt", "Pt", "Pt", "Pt", "Pt", "Ta", "Pt", "Pt", "Ta", "Pt", "Pt", "Ta"], "cartesian_positions_angstrom": [[-5.082, 4.035, -14.018], [-5.107, 1.365, -13.79], [-2.711, 2.71, -13.762], [-2.59, 0.021, -13.713], [-0.236, 1.405, -13.337], [-0.096, 4.022, -13.132], [-6.602, 5.06, -11.981], [-4.664, 3.04, -11.413], [-7.34, 2.386, -11.342], [-1.799, 2.486, -11.219], [-2.842, 5.152, -11.095], [-9.18, 0.358, -10.984], [-5.836, 1.553, -9.797], [-4.742, 4.745, -9.795], [-3.378, 1.654, -9.759], [-7.875, 4.242, -9.736], [-1.261, 4.254, -9.692], [-9.163, 2.188, -9.648], [-6.142, 1.77, -7.913], [-4.632, 4.452, -7.91], [-3.092, 1.776, -7.892], [-7.686, 4.434, -7.855], [-1.52, 4.428, -7.847], [-9.214, 1.802, -7.818], [-3.085, 3.556, -7.282], [-1.536, 0.893, -7.27], [-6.15, 3.547, -7.269], [-7.679, 0.888, -7.262], [-4.619, 0.887, -7.223], [-9.215, 3.562, -7.17], [-9.226, 3.558, -5.306], [-1.543, 0.891, -5.362], [-6.149, 3.545, -5.363], [-7.683, 0.888, -5.357], [-3.084, 3.554, -5.371], [-4.617, 0.886, -5.34], [-7.681, 4.443, -4.72], [-9.226, 1.771, -4.724], [-4.616, 4.435, -4.727], [-6.154, 1.776, -4.723], [-1.547, 4.444, -4.724], [-3.076, 1.779, -4.729], [-7.69, 4.44, -2.836], [-9.227, 1.776, -2.836], [-4.614, 4.44, -2.836], [-6.152, 1.776, -2.836], [-1.538, 4.44, -2.836], [-3.076, 1.776, -2.836], [-6.152, 5.327, -2.205], [-7.69, 2.664, -2.205], [-3.076, 5.327, -2.205], [-4.614, 2.664, -2.205], [0.0, 0.0, -2.205], [-1.538, 2.664, -2.205], [-6.152, 5.327, -0.312], [-7.69, 2.664, -0.312], [-3.076, 5.327, -0.312], [-4.614, 2.664, -0.312], [0.0, 0.0, -0.312], [-1.538, 2.664, -0.312], [-7.69, 4.44, 0.312], [-9.227, 1.776, 0.312], [-4.614, 4.44, 0.312], [-6.152, 1.776, 0.312], [-1.538, 4.44, 0.312], [-3.076, 1.776, 0.312], [-7.69, 4.44, 2.199], [-9.227, 1.776, 2.199], [-4.614, 4.44, 2.199], [-6.152, 1.776, 2.199], [-1.538, 4.44, 2.199], [-3.076, 1.776, 2.199], [-9.227, 3.552, 2.83], [-1.538, 0.888, 2.83], [-6.152, 3.552, 2.83], [-7.69, 0.888, 2.83], [-3.076, 3.552, 2.83], [-4.614, 0.888, 2.83], [-9.23, 3.555, 4.716], [-1.546, 0.892, 4.722], [-6.151, 3.553, 4.719], [-7.688, 0.894, 4.719], [-3.078, 3.55, 4.725], [-4.617, 0.883, 4.726], [-7.69, 4.444, 5.336], [-9.232, 1.778, 5.337], [-4.614, 4.432, 5.361], [-6.147, 1.781, 5.354], [-1.541, 4.444, 5.347], [-3.089, 1.777, 5.36], [-7.687, 4.445, 7.21], [-9.238, 1.78, 7.214], [-1.541, 4.447, 7.233], [-6.146, 1.784, 7.243], [-3.099, 1.781, 7.254], [-4.617, 4.429, 7.253], [-9.215, 5.334, 7.836], [-7.695, 2.671, 7.842], [-1.554, 2.662, 7.85], [-6.153, 5.332, 7.864], [-3.089, 5.332, 7.877], [-4.626, 2.667, 7.946], [-7.7, 2.682, 9.704], [-6.147, 5.334, 9.728], [-1.565, 2.668, 9.728], [-9.184, 0.025, 9.741], [-3.085, 0.006, 9.767], [-4.631, 2.663, 9.932], [-1.54, 4.445, 10.275], [-9.23, 1.82, 10.339], [-7.634, 4.427, 10.416], [-6.24, 1.741, 10.463], [-4.636, 4.503, 10.482], [-3.038, 1.754, 10.515], [-0.539, 4.864, 12.275], [-0.213, 2.487, 12.662], [-7.089, 1.292, 12.686], [-7.216, 3.918, 12.744], [-4.727, 5.134, 12.776], [-2.512, 1.453, 12.796], [-4.804, 2.581, 13.336], [-2.519, 4.061, 13.763], [-9.264, 1.172, 14.659], [-9.251, 3.829, 14.858], [-6.888, 2.561, 15.177], [-6.863, 5.224, 15.249], [-4.504, 1.195, 15.56], [-4.501, 3.892, 15.63], [-2.097, 5.223, 16.109], [-2.105, 2.493, 16.079], [-8.815, 5.242, 17.146], [-8.836, 2.548, 17.241], [-6.413, 3.888, 17.669], [-6.413, 1.236, 17.658], [-4.034, 2.545, 18.056], [-4.019, 5.222, 18.086], [-1.66, 1.219, 18.546], [-1.662, 3.887, 18.506], [-8.348, 1.218, 19.699], [-8.357, 3.866, 19.669], [-5.993, 2.532, 20.133], [-5.99, 5.211, 20.157], [-3.643, 1.202, 20.555], [-3.638, 3.875, 20.509], [-1.208, 5.213, 20.982], [-1.197, 2.577, 21.029], [-7.907, 5.187, 22.085], [-7.896, 2.504, 22.145]]}}], "notes_on_the_results": {"notes": ["the chemical potentials given are in the middle of the range that the two crystals allow; the search could add or remove atoms at those, as if from a reservoir, and the interface energy includes what that gained; had the two crystals been their only source, with pure elements left over, the same cells would give about 2.1 J/m², or less if those elements reacted in turn"]}, "run_times": ["structure search with the learned potential PET-MAD, 3 runs (148 to 162 atoms): 908 to 1,127 s each on 16 vCPUs (AMD EPYC).", "r²SCAN relaxation in our DFT code (148 atoms): 144 s on 16 vCPUs (AMD EPYC).", "r²SCAN single point in our DFT code (148 atoms): 484 s on 16 vCPUs (AMD EPYC)."]}